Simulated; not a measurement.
{"formula": "GdOsB2", "space_group": "Pnma", "property": "Mössbauer parameters", "of": {"nucleus": "155Gd"}, "method": {"name": "r²SCAN", "program": "dft", "known_error": "In our tests its isomer shifts missed 17 measured ones by 0.02 mm/s on average, of a range of 0.7."}, "notes": ["The parameters are for atoms at rest. Velocities are for the γ ray of 86.5 keV. The coupling is eQVzz, for the ground level's tabulated quadrupole moment Q of +1270 mb (Stone, IAEA, INDC(NDS)-0833, 2021).", "The isomer shift is against a source in SmPd₃, from the density at the nucleus by a straight line that is fitted to the measured shifts of 17 sites. Thirteen of those sites are in closely related silicides, and none is in an oxide. In our tests on three metals, Vzz was 0.4 to 1.6 times the measured one.", "Spin–orbit coupling is left out, which can move the gradients at and beside Gd and Os. In our tests it moved some heavy elements' by next to nothing, and Bi's in Bi₂Se₃ by over half.", "The gradients are those of the magnetic state, whose order, uneven filling of the orbitals or slight distortion can give a site a gradient or an asymmetry that the structure's symmetry forbids.", "The remaining notes are on the crystal's structure and ground state.", "r²SCAN can choose the wrong magnetic order in a metal."], "structure": {"cell": {"a": 5.911, "b": 5.335, "c": 6.408}, "sites": [["Gd", "4c", 0.0091, 0.25, 0.1629], ["Os", "4c", 0.1785, 0.25, 0.6827], ["B", "8d", 0.1336, 0.583, 0.4591]], "relaxed_in": "r²SCAN", "starting_structure": "a calculated one from the Materials Project"}, "values": {"sites": {"Gd": {"isomer_shift_mm_per_s": 0.37, "quadrupole_coupling_mm_per_s": 3.48, "Vzz_1e21_V_per_m2": 7.9, "asymmetry": 0.15, "Vzz_axis": "at 69° to its shortest bond (to B)"}}}, "ground_state": {"method": "r²SCAN", "program": "dft", "energy_above_hull_meV_per_atom": 0, "magnetic_order": "ferromagnetic"}, "notes_on_the_results": {"notes": ["No hyperfine field is given, since in our tests at Eu and Gd its contact part was 3 to 8 times the whole measured field."]}, "run_times": {"this_property": ["r²SCAN single point with electric field gradients, 2 runs (16 atoms, spin-polarised): 44 s (448 k-points) and 62 s (900 k-points) on 16 vCPUs (AMD EPYC)."]}}